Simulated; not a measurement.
{"formula": "LuF3", "space_group": "P-3m1", "property": "refractive index and optical absorption", "method": {"name": "r²SCAN by independent particles, moved to HSE06's gap, without excitons, local fields, phonons or spin–orbit coupling", "program": "dft", "known_error": "In our tests on 54 crystals with direct gaps over 1.2 eV, it missed the refractive index measured below the gap by 3% on average, while Abbe numbers were about a quarter too high, and absorption near the edge was often only half the measured."}, "notes": ["r²SCAN puts lutetium's filled 4f level too high, so it may form the valence top here or mix into it, where a real crystal's doesn't.", "The onsets rest on HSE06's gap, which is too narrow in such halides, and leave out excitons, which lower a real edge and so take back part of that error. In our tests on five, that gap lay from 1.5 eV under the measured edge of absorption to 0.3 above it.", "The remaining notes are on the crystal's structure and ground state.", "r²SCAN puts Lu's filled 4f levels above fluorine's 2p band, so a fluoride's gap can be too narrow in r²SCAN. In our tests two Lu fluorides' gaps lay 1.2 to 1.3 eV under those with Y in place of Lu, against 0.2 to 0.3 in HSE06.", "The gap of a halide in r²SCAN is typically 25 to 35% too narrow, by our tests."], "caution": "Some of these results are doubtful; see the notes after them.", "structure": {"cell": {"a": 3.866, "c": 4.268}, "sites": [["Lu", "1a", 0, 0, 0], ["F", "1b", 0, 0, 0.5], ["F", "2d", "1/3", "2/3", 0.1095]], "relaxed_in": "r²SCAN", "starting_structure": "a calculated one from the Materials Project"}, "values": {"refractive_index_at_long_wavelengths": 1.51, "electronic_permittivity": 2.28, "refractive_index_at_589_nm": 1.52, "refractive_index_at_589_nm_by_polarisation": {"across c": 1.51, "along c": 1.52}, "birefringence_at_long_wavelengths": 0.009, "birefringence_at_589_nm": 0.009, "abbe_number": 110, "onset_of_direct_absorption_at_1_per_μm_eV": 9.85, "onset_above_band_gap_eV": 0.43, "onset_of_direct_absorption_at_10_per_μm_eV": 10.82, "direct_absorption_at_589_nm_per_μm": 0, "efficiency_of_an_ideal_solar_cell_0.5_μm_thick_by_direct_absorption_percent": 0.0}, "measured": ["Measured on LuF3 (Pnma): electronic permittivity 2.367 (along b, 295 K, polarized infrared reflectance).", "Measured on LuF3 (Pnma): refractive index 1.525 (at 589 nm).", "Measured on LuF3 (Pnma): refractive index 1.525 (at 589 nm, only one index listed)."], "ground_state": {"method": "r²SCAN", "program": "dft", "energy_above_hull_meV_per_atom": 65, "magnetic_order": "none"}, "notes_on_the_results": {"notes": ["Every transition is moved up by 2.20 eV, which makes the least direct gap 9.63 eV, as in HSE06. The band gap in HSE06 is 9.43 eV, and without phonons nothing is absorbed between the two.", "The transition across r²SCAN's least direct gap, at Γ, is weak: its Kane energy 2|p|²/m is 0.54 eV, as a mean over polarisations (0.00 across c and 1.6 along c). The first transition at that point whose mean Kane energy is 1 eV or more lies 0.19 eV higher.", "Some polarisation reaches 1 per μm at 9.74 eV, and at 9.86 eV all of them do, a spread of 0.12 eV. By axis, it is first reached at 9.86 eV across c and 9.74 eV along c.", "Up to 17 eV, the mean ε₂, smoothed by 0.1 eV, has peaks of 2.1 at 11.2 eV, 3.2 at 12.7 eV, 3.4 at 13.9 eV and 2.4 at 15.7 eV.", "Spin–orbit coupling, which is left out, narrows the least direct gap by 0.11 eV, and may move the onsets by as much.", "The remaining notes are on the crystal's structure and ground state.", "The crystal lies 65 meV per atom above another structure of this formula, one built by analogy with a form of ErF₃, in space group Pnma."]}, "run_times": {"this_property": ["HSE06 single point with band energies (4 atoms, 5×5×5 k-mesh, bands at 4 k-points): 9 s on 16 vCPUs (Intel Xeon).", "r²SCAN single point with independent-particle optics (4 atoms, 7×7×7 k-mesh, 43 bands, k·p interpolation between the k-points): 17 s on 4 vCPUs (Intel Xeon).", "r²SCAN single point with independent-particle optics (4 atoms, 7×7×7 k-mesh, 1 k-point for the optics, 15 empty bands): 6 s on 4 vCPUs (Intel Xeon).", "Together these used 3.9 vCPU-minutes."]}}